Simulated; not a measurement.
{"formula": "LaYMn2Si4", "space_group": "Pm", "property": "plasma frequency and Fermi velocity", "method": {"name": "r²SCAN", "program": "The DFT code and BoltzTraP2 26.3.1", "known_error": "In our tests on 28 metals, its plasma frequencies missed the measured ones by 13% in the median and were mostly too high, most of all in the magnets Fe and FeSn, at 1.7 and 2.6 times the measured."}, "notes": ["BoltzTraP2 interpolated the bands from 210 irreducible k-points. The sums over the Fermi surface are at 300 K, without spin–orbit coupling. The plasma frequency is Drude's, unscreened. All electrons are taken to have one mean free path λ, which isn't calculated. Correlations that make electrons heavier are left out.", "These are the figures of the magnetic order that is given, and can change much with that order.", "The remaining notes are on the crystal's structure and ground state.", "r²SCAN can give a metal moments that are too large, or that the real one lacks, and can choose the wrong order."], "structure": {"cell": {"a": 4.568, "b": 3.883, "c": 8.445, "beta": 99.49}, "sites": [["La", "1a", 0, 0, 0], ["Y", "1b", 0.1234, 0.5, 0.391], ["Mn", "1a", 0.6688, 0, 0.5786], ["Mn", "1b", 0.4544, 0.5, 0.802], ["Si", "1a", 0.2026, 0, 0.6597], ["Si", "1a", 0.596, 0, 0.2875], ["Si", "1b", 0.5329, 0.5, 0.1133], ["Si", "1b", 0.9193, 0.5, 0.7163]], "relaxed_in": "r²SCAN", "starting_structure": "a calculated one from the Open Quantum Materials Database"}, "values": {"plasma_frequency_eV": 2.2, "rms_fermi_velocity_1e5_m_per_s": 2.8, "resistivity_times_mean_free_path_1e-16_ohm_m2": 30.4, "lowest_plasma_frequency_eV": 1.89, "highest_plasma_frequency_eV": 2.5, "resistivity_times_mean_free_path_along_best_axis_1e-16_ohm_m2": 25.3, "resistivity_times_mean_free_path_along_worst_axis_1e-16_ohm_m2": 38.0}, "ground_state": {"method": "r²SCAN", "program": "dft", "energy_above_hull_meV_per_atom": 28, "magnetic_order": "antiferromagnetic"}, "notes_on_the_results": {"notes": ["The plasma frequency is 2.50 eV at 15° from the normal to the bc plane, 2.15 along b and 1.89 at 15° from c, with a root mean square of 2.20. On their own k-mesh, these sums have 0.44 states per eV and atom at the Fermi level.", "The resistivity times λ is 25.3 × 10⁻¹⁶ Ω m² at 15° from the normal to the bc plane, 30.6 along b and 38.0 at 15° from c, with a harmonic mean of 30.4."]}, "run_times": {"this_property": ["r²SCAN single point with band energies, 3 runs (16 atoms, 336 k-points, spin-polarised): from 53 s (bands at 74 k-points) to 1.9 min (bands at 320 k-points) on 16 vCPUs (AMD EPYC), summing to 4.3 min.", "BoltzTraP2, band interpolation and Boltzmann transport, 2 runs (16 atoms): 5 s (12 bands, 74 irreducible k-points) and 5 s (14 bands, 210 irreducible k-points) on 4 vCPUs (AMD EPYC).", "Together these used 70 vCPU-minutes."]}}